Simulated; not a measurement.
{"formula": "BiTeI", "space_group": "P6_3mc", "property": "band gap", "method": {"name": "HSE06, without phonons or spin–orbit coupling, but for the values that name the coupling", "program": "dft", "known_error": "In our tests on 56 compounds of Tl, Pb or Bi, HSE06 without spin–orbit coupling missed the measured gap by 0.5 eV on average, and was usually too wide."}, "notes": ["HSE06's band edges were sought on its k-mesh, at points where the ground state's bands lie at or near their edges, and where its own levels pointed to a narrower gap. So a place that symmetry doesn't fix is usually taken from those bands, and is only rough.", "The change that spin–orbit coupling makes to the gap is from HSE06 made self-consistent with it.", "The gap with the coupling is the one to compare with measurement.", "In our tests on 16 gaps under 4 eV, HSE06 with the coupling was 0.2 eV narrower than measured on average, and it can be 1 eV narrower in an ionic crystal.", "Coordinates of k are in the reciprocal axes of the conventional cell.", "The remaining notes are on the crystal's structure and ground state.", "The ground state's two gaps alone don't show whether spin–orbit coupling has inverted the bands."], "caution": "Some of these results are doubtful; see the notes after them.", "structure": {"cell": {"a": 4.354, "c": 14.067}, "sites": [["Bi", "2b", "1/3", "2/3", 0], ["Te", "2b", "1/3", "2/3", 0.3788], ["I", "2a", 0, 0, 0.1494]], "relaxed_in": "r²SCAN+rVV10", "starting_structure": "a guess, made by putting other elements into another crystal's structure, and relaxing or resizing it with learned potentials"}, "values": {"band_gap_eV": 1.71, "gap_type": "indirect", "valence_top_at": "near k = (0.05, 0.02, 0)", "conduction_bottom_at": "Γ", "least_direct_gap_eV": 1.74, "least_direct_gap_at": "Γ", "band_gap_with_spin_orbit_eV": 0.43, "gap_type_with_spin_orbit": "indirect, but nearly direct", "least_direct_gap_with_spin_orbit_eV": 0.45}, "measured": ["Measured on BiTeI (trigonal layered ambient-pressure phase, P3m1): band gap 0.38 eV.", "Measured on BiTeI (P-3m1): band gap 0.38 eV.", "Measured on BiTeI (P3m1): optical gap 0.45 eV (295 K, indirect edge, includes participating phonon energy, absorption edge)."], "ground_state": {"method": "r²SCAN+rVV10", "program": "dft", "energy_above_hull_meV_per_atom": 0, "band_gap_eV": 1.48, "band_gap_with_spin_orbit_eV": 0.35, "magnetic_order": "none"}, "notes_on_the_results": {"notes": ["At their nearest, the two edges' k-points lie 0.10 Å⁻¹ apart.", "In so narrow a gap the coupling may have inverted the bands, which this calculation doesn't check."]}, "run_times": {"this_property": ["HSE06 single point with band energies (6 atoms, 72 k-points, bands at 3 k-points): 35 s on 16 vCPUs (Intel Xeon).", "HSE06+SOC single point with band energies (6 atoms, 72 k-points, bands at 3 k-points): 3.3 min on 32 vCPUs (Intel Xeon).", "Together these used 1.9 vCPU-hours."]}}